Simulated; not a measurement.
{"formula": "Ba3Cd2Sb4", "space_group": "C2/m", "property": "relaxed structure and formation energy", "method": {"name": "r²SCAN+rVV10", "program": "dft", "known_error": "On compounds with a large volume per atom in our tests, it missed measured formation enthalpies by 0.06 eV per atom and volumes by 1.7% on average. Its competing phases and elements may have used one too. Put on one zero, their energies agreed within 0.13 meV per atom in nine of ten, but about one magnetic run in fifty ended in another state."}, "notes": ["A learned potential took the relaxation's first steps, and DFT finished it. No distortion of lower symmetry was looked for, except any that an order of spins or orbitals brings, so the crystal may be unstable against one.", "The values with spin–orbit coupling rest on a further run, with no atom moved. All the others leave it out.", "The hull is built from a list of measured and predicted phases of these elements, in the same method. Most of those were relaxed by a learned potential and then loosely by DFT, which in a few left the potential's cell as it was.", "A label such as Ba1 counts that element's sites, in the structure's order.", "The formation energy is relative to bcc Ba, hcp Cd and rhombohedral Sb.", "Our list of phases has no other structure of this formula, so none was compared."], "caution": "Some of these results are doubtful; see the notes after them.", "values": {"formation_energy_eV_per_atom": -0.965, "energy_above_hull_meV_per_atom": 0, "cohesive_energy_eV_per_atom": 3.24, "band_gap_eV": 0.0, "states_at_fermi_level_per_eV_per_atom": 0.11, "unenhanced_sommerfeld_coefficient_mJ_per_K2_per_mol_of_atoms": 0.26, "density_g_per_cm3": 5.96, "volume_Å3_per_atom": 34.77, "magnetic_order": "none", "formation_energy_with_spin_orbit_eV_per_atom": -0.967, "band_gap_with_spin_orbit_eV": 0.0, "states_at_fermi_level_with_spin_orbit_per_eV_per_atom": 0.11, "dimensions_of_bonding": 3, "is_polar": false, "nearest_neighbours_Å": {"Sb–Sb": 2.82, "Cd–Sb": 2.92, "Ba–Sb": 3.45}, "neighbours": {"Ba1": "6 Sb (2 at 3.45 and 4 at 3.46 Å) and 4 Cd at 3.95 Å", "Ba2": "7 Sb at 3.54 to 3.76 Å and 3 Cd (2 at 3.71 and 1 at 3.78 Å) [1 more Sb at 4.36 Å]", "Cd": "4 Sb (2 at 2.92, 1 at 2.95 and 1 at 2.97 Å), 5 Ba (2 at 3.71, 1 at 3.78 and 2 at 3.95 Å) and 2 Cd at 3.72 Å", "Sb1": "3 Cd (2 at 2.92 and 1 at 2.97 Å) and 4 Ba (1 at 3.45, 2 at 3.54 and 1 at 3.66 Å) [1 more Ba at 4.36 Å]", "Sb2": "1 Sb at 2.82 Å, 1 Cd at 2.95 Å (Sb–Sb–Cd 113°) and 6 Ba (2 at 3.46, 2 at 3.62 and 2 at 3.76 Å)"}, "lowest_mixture_of_other_formulas": [{"formula": "Ba2Cd2Sb3", "space_group": "C2/m", "share_of_atoms": 0.518, "formation_energy_eV_per_atom": -0.868, "structure_is_from": "the Materials Project"}, {"formula": "Ba11Cd6Sb12", "space_group": "C2/m", "share_of_atoms": 0.358, "formation_energy_eV_per_atom": -1.043, "structure_is_from": "the Materials Project"}, {"formula": "Ba2Sb3", "space_group": "P2_1/c", "share_of_atoms": 0.123, "formation_energy_eV_per_atom": -1.057, "structure_is_from": "the Materials Project"}], "energy_above_that_mixture_meV_per_atom": -11}, "measured": ["Measured at 120 K: a = 17.835 Å, b = 4.867 Å, c = 7.684 Å and β = 112.21° (Saparov et al., Inorganic Chemistry, 2008; COD 4306710). The relaxed volume is 1.4% larger. In the measured cell, the relaxed fractional coordinates put every atom within 0.02 Å of its measured place.", "Measured: volume 34.31 Å³/atom (120 K, diffraction)."], "structure": {"cell": {"a": 17.936, "b": 4.878, "c": 7.725, "beta": 112.17}, "sites": [["Ba", "2a", 0, 0, 0], ["Ba", "4i", 0.1426, 0, 0.5911], ["Cd", "4i", 0.3321, 0, 0.0293], ["Sb", "4i", 0.2074, 0, 0.1954], ["Sb", "4i", 0.4974, 0, 0.3152]], "relaxed_in": "r²SCAN+rVV10", "before_relaxation": {"source": "a measured one from the Crystallography Open Database", "space_group": "C2/m", "cell": {"a": 17.835, "b": 4.867, "c": 7.684, "beta": 112.21}, "sites": [["Ba", "2a", 0, 0, 0], ["Ba", "4i", 0.1419, 0, 0.5903], ["Cd", "4i", 0.3317, 0, 0.0283], ["Sb", "4i", 0.2077, 0, 0.1965], ["Sb", "4i", 0.4978, 0, 0.3151]]}}, "notes_on_the_results": {"notes": ["The states at the Fermi level are averaged over about 0.1 eV. Its bands overlap so little that this average may be what gives it most of them, so they and the Sommerfeld coefficient are only rough.", "The relaxed crystal is itself among the listed phases, one from the Materials Project, and the Materials Project or the COD lists a sample in its space group.", "No moments survive from a start with parallel spins.", "It has no gap, as the valence and conduction bands overlap, by at least 0.19 eV.", "With spin–orbit coupling it has no gap, as the valence and conduction bands overlap by at least 0.17 eV. Without it there is none, as they overlap by at least 0.19 eV. The two overlaps come from different k-points, so a change in them needn't all be the coupling's.", "Its bands, in r²SCAN+rVV10, touch or overlap only slightly, and that functional can close a real gap."]}, "run_times": {"relaxation_and_ground_state": ["r²SCAN+rVV10 single point, 2 runs (9 atoms): 18 s (36 k-points, spin-polarised) and 18 s (135 k-points, light settings) on 4 vCPUs (AMD EPYC).", "r²SCAN+rVV10 single point, 2 runs (9 atoms): 12 s (135 k-points, spin-polarised, light settings) and 18 s (300 k-points) on 16 vCPUs (AMD EPYC).", "r²SCAN+rVV10 relaxation, 2 runs (9 atoms): 12 s (64 k-points, 7 steps) and 13 s (135 k-points, 5 steps) on 16 vCPUs (AMD EPYC).", "r²SCAN+rVV10 single point with band energies, 3 runs (9 atoms, 160 k-points): from 11 s (bands at 55 k-points) to 25 s (bands at 241 k-points) on 16 vCPUs (AMD EPYC), summing to 49 s.", "r²SCAN+rVV10 single point with density of states (9 atoms, 72 k-points, 576-point k-mesh for the density of states): 12 s on 16 vCPUs (AMD EPYC).", "r²SCAN+rVV10+SOC single point with density of states (9 atoms, 72 k-points, 576-point k-mesh for the density of states): 3.3 min on 16 vCPUs (AMD EPYC).", "r²SCAN+rVV10+SOC single point with band energies (9 atoms, 72 k-points, bands at 13 k-points): 17 s on 16 vCPUs (AMD EPYC).", "Together these used 90 vCPU-minutes."]}}